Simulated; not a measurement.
{"formula": "MgIn5Sn4", "space_group": "P4/mmm", "property": "relaxed structure and formation energy", "method": {"name": "r²SCAN", "program": "dft", "known_error": "On alloys and other crystals with few anions or none in our tests, it missed measured formation enthalpies by 0.05 eV per atom and volumes by 1.5% on average. Its competing phases and elements may have used any of our builds. Put on one zero, their energies agreed within 0.13 meV per atom in nine of ten, but about one magnetic run in fifty ended in another state."}, "notes": ["A learned potential took the relaxation's first steps, and DFT finished it. No distortion of lower symmetry was looked for, except any that an order of spins or orbitals brings, so the crystal may be unstable against one.", "The values with spin–orbit coupling rest on a further run, with no atom moved. All the others leave it out.", "The hull is built from a list of measured and predicted phases of these elements, in the same method. Most of those were relaxed by a learned potential and then loosely by DFT, which in a few left the potential's cell as it was.", "The states at the Fermi level are averaged over about 0.1 eV.", "A label such as In1 counts that element's sites, in the structure's order.", "The formation energy is relative to hcp Mg, tetragonal In and grey Sn.", "Our list of phases has no other structure of this formula, so none was compared.", "r²SCAN puts grey tin, the reference for Sn, about 0.1 eV per atom too far below white tin, the metal (against the real difference in Mehl et al., arXiv:2010.07168). So a metal's formation energy can be about 0.1 eV too high for each Sn atom, as our fit to measured intermetallics also finds, with a wide scatter. That changes its energy above the hull only where elemental Sn is a competing phase."], "caution": "Some of these results are doubtful; see the notes after them.", "values": {"formation_energy_eV_per_atom": 0.085, "energy_above_hull_meV_per_atom": 124, "cohesive_energy_eV_per_atom": 2.59, "band_gap_eV": 0.0, "states_at_fermi_level_per_eV_per_atom": 0.48, "unenhanced_sommerfeld_coefficient_mJ_per_K2_per_mol_of_atoms": 1.13, "density_g_per_cm3": 6.79, "volume_Å3_per_atom": 26.23, "magnetic_order": "none", "formation_energy_with_spin_orbit_eV_per_atom": 0.085, "band_gap_with_spin_orbit_eV": 0.0, "states_at_fermi_level_with_spin_orbit_per_eV_per_atom": 0.48, "dimensions_of_bonding": 3, "is_polar": false, "nearest_neighbours_Å": {"Mg–Sn": 3.06, "In–In": 3.14, "In–Sn": 3.22}, "neighbours": {"Mg": "2 Sn at 3.06 Å and 8 In at 3.26 Å", "In1": "2 In at 3.26 Å and 8 Sn at 3.33 Å", "In2": "2 In at 3.14 and 3.19 Å, 4 Sn at 3.22 Å and 4 Mg at 3.26 Å", "In3": "2 In at 3.19 and 3.26 Å and 8 Sn (4 at 3.25 and 4 at 3.33 Å)", "Sn1": "1 Mg at 3.06 Å, 8 In (4 at 3.22 and 4 at 3.33 Å) and 1 Sn at 3.26 Å", "Sn2": "8 In (4 at 3.25 and 4 at 3.33 Å) and 2 Sn at 3.26 and 3.41 Å"}, "lowest_mixture_of_other_formulas": [{"formula": "In", "share_of_atoms": 0.5}, {"formula": "Sn", "share_of_atoms": 0.35}, {"formula": "Mg2Sn", "space_group": "Fm-3m", "share_of_atoms": 0.15, "formation_energy_eV_per_atom": -0.26, "structure_is_from": "the Materials Project"}], "energy_above_that_mixture_meV_per_atom": 124}, "structure": {"cell": {"a": 4.044, "c": 16.038}, "sites": [["Mg", "1a", 0, 0, 0], ["In", "1d", 0.5, 0.5, 0.5], ["In", "2h", 0.5, 0.5, 0.0979], ["In", "2h", 0.5, 0.5, 0.2968], ["Sn", "2g", 0, 0, 0.1905], ["Sn", "2g", 0, 0, 0.3936]], "relaxed_in": "r²SCAN", "before_relaxation": {"source": "a calculated one from the Alexandria database", "space_group": "P4/mmm", "cell": {"a": 4.036, "c": 16.386}, "sites": [["Mg", "1a", 0, 0, 0], ["In", "1d", 0.5, 0.5, 0.5], ["In", "2h", 0.5, 0.5, 0.0963], ["In", "2h", 0.5, 0.5, 0.2957], ["Sn", "2g", 0, 0, 0.1914], ["Sn", "2g", 0, 0, 0.3947]]}}, "notes_on_the_results": {"notes": ["In a separate calculation of its elastic constants at 0 K, a strain lowered the structure's energy, so it came out mechanically unstable. These values are for it undistorted.", "No moments survive from a start with parallel spins."]}, "run_times": {"relaxation_and_ground_state": ["The learned potential PET-MAD, first guess at the structure, which DFT may not use (10 atoms): 11 s on 4 vCPUs (AMD EPYC).", "r²SCAN single point, 4 runs (10 atoms): from 9 s (144 k-points, light settings) to 18 s (324 k-points) on 4 vCPUs (AMD EPYC), summing to 55 s.", "r²SCAN relaxation, 2 runs (10 atoms): 10 s (324 k-points, 5 steps) and 15 s (243 k-points, 6 steps) on 16 vCPUs (AMD EPYC).", "r²SCAN single point with band energies (10 atoms, 196 k-points, bands at 103 k-points): 11 s on 16 vCPUs (AMD EPYC).", "r²SCAN single point with density of states (10 atoms, 98 k-points, 784-point k-mesh for the density of states): 19 s on 4 vCPUs (AMD EPYC).", "r²SCAN+SOC single point with density of states (10 atoms, 98 k-points, 784-point k-mesh for the density of states): 19 s on 16 vCPUs (AMD EPYC).", "Together these used 20 vCPU-minutes."]}}